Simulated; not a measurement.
{"formula": "BiCrCl6", "space_group": "C2", "property": "refractive index and optical absorption", "method": {"name": "r²SCAN+U+rVV10 by independent particles, moved to HSE06's gap, without excitons, local fields, phonons or spin–orbit coupling", "program": "dft", "known_error": "We have no test on magnets, and in our tests on 54 other crystals with direct gaps over 1.2 eV, it missed the refractive index measured below the gap by 3% on average."}, "notes": ["In a magnet one shift for all transitions is crude, and those within an ion's own shell, which colour many such crystals, are missing. Local fields would lower the index and the absorption most for light polarised perpendicular to its layers. In our tests on four layered semiconductors, that index less the one within the layers was 0.2 to 0.6 too high, so a large birefringence may be half the real one, and a small one many times too small or of the wrong sign. If p, d or f levels of Bi form a band edge, spin–orbit coupling mixes them, which can brighten a weak or forbidden transition, though not one that parity forbids, and can shrink the spread between polarisations.", "Spin–orbit coupling, which is left out, narrows the band gap by an estimated 0.06 eV, and may move the onsets by as much.", "The onsets share the error of HSE06's gap. In our tests on 44 magnetic insulators of 3d metals, HSE06 missed the measured gap, mostly an edge of absorption, by 0.7 eV on average, and was usually too wide.", "The remaining notes are on the crystal's structure and ground state.", "In our tests on five chlorides and bromides, the gap in r²SCAN with a U was up to 1.5 eV too narrow.", "r²SCAN+U+rVV10 can choose the wrong magnetic order, or give one to a crystal that really has none."], "caution": "Some of these results are doubtful; see the notes after them.", "values": {"refractive_index_at_long_wavelengths": 2.01, "electronic_permittivity": 4.05, "refractive_index_at_589_nm": 2.08, "refractive_index_at_589_nm_by_polarisation": {"perpendicular to the ab plane": 2.01, "along a": 2.11, "along b": 2.12}, "birefringence_at_long_wavelengths": 0.093, "birefringence_at_589_nm": 0.105, "abbe_number": 20, "onset_of_direct_absorption_at_1_per_μm_eV": 4.06, "onset_above_band_gap_eV": 0.6, "onset_of_direct_absorption_at_10_per_μm_eV": 4.29, "direct_absorption_at_589_nm_per_μm": 0, "efficiency_of_an_ideal_solar_cell_0.5_μm_thick_by_direct_absorption_percent": 0.4}, "structure": {"cell": {"a": 6.504, "b": 11.319, "c": 6.182, "beta": 110.58}, "sites": [["Bi", "2a", 0, 0, 0], ["Cr", "2a", 0, 0.3317, 0], ["Cl", "4c", 0.2182, 0.3297, 0.7656], ["Cl", "4c", 0.2269, 0.1868, 0.2464], ["Cl", "4c", 0.2246, 0.4792, 0.2434]], "relaxed_in": "r²SCAN+U+rVV10 (U = 1 eV on Cr)", "starting_structure": "a calculated one from the Open Quantum Materials Database"}, "ground_state": {"method": "r²SCAN+U+rVV10", "program": "dft", "energy_above_hull_meV_per_atom": 30, "magnetic_order": "antiferromagnetic"}, "notes_on_the_results": {"notes": ["Every transition is moved up by 0.95 eV, which makes the least direct gap 3.53 eV, as in HSE06. The band gap in HSE06 is 3.46 eV, and without phonons nothing is absorbed between the two.", "The transition across r²SCAN+U+rVV10's least direct gap is forbidden or nearly so: its Kane energy 2|p|²/m is under 0.01 eV. The first transition at that point whose mean Kane energy is 1 eV or more lies 2.20 eV higher.", "Direct absorption that is under 1 per μm, but can still matter in a thick piece, begins at the least direct gap of 3.53 eV.", "Some polarisation reaches 1 per μm at 3.59 eV, but from 3.85 to 4.03 eV none does, and only at 4.16 eV do they all. The first polarisation lies perpendicular to the ab plane and the last at 3° from a, 85° apart. In between, the strongest absorption falls back to 0.01 per μm, at 3.94 eV.", "Up to 11 eV, the mean ε₂, smoothed by 0.1 eV, has peaks of 1.2 at 4.4 eV, 3.8 at 5.0 eV and 8.0 at 6.1 eV.", "A weaker band lies below the main absorption, and the onset at 1 per μm may be either's."]}, "run_times": {"this_property": ["HSE06 single point with band energies (16 atoms, 24 k-points, bands at 6 k-points, spin-polarised): 1.9 min on 16 vCPUs (Intel Xeon).", "r²SCAN+U+rVV10 single point with independent-particle optics (16 atoms, 96 k-points, 158 bands, k·p interpolation between the k-points, spin-polarised): 66 s on 16 vCPUs (Intel Xeon).", "r²SCAN+U+rVV10 single point with independent-particle optics (16 atoms, 96 k-points, 1 k-point for the optics, 44 empty bands, spin-polarised): 51 s on 16 vCPUs (Intel Xeon).", "Together these used 62 vCPU-minutes."]}}